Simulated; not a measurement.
{"formula": "PtAs2", "space_group": "Pa-3", "property": "each d shell's own U and V, and the gap and moments with them", "method": {"name": "linear response for U and V in r²SCAN, starting from the crystal as relaxed in r²SCAN", "program": "dft", "settings": {"element": "Pt"}, "run_in": "r²SCAN+U+V", "as_run": ["The DFT code calculated U and V by linear response in r²SCAN, without spin and with no atom moved, and repeated that until they were self-consistent."], "by_quantity": ["band gap: r²SCAN with its own U and V"], "in_general": "U, the repulsion within a d shell, and V, that with the ligands' p shells, come from their occupations' response to shifted levels, self-consistently in r²SCAN, on the ground state's structure and magnetic order. A U belongs to its functional and orbitals, here the 2+ ions'. Gaps missed measured ones by 0.4 eV on average in chlorides, bromides and chalcogenides, and 1 in oxides. MnF₂'s is over 3 eV too narrow. The DFT code calculates the states, their responses and each U and V. Our own scripts take means, gaps and orbitals' shares from its outputs, and the middle of any V that it gives only as a range.", "caveats": ["U and V are calculated, but the orbitals on which they act were chosen here partly for giving gaps nearer to some measured ones, perhaps including this crystal's."]}, "notes": ["The DFT code calculated U and V by linear response in r²SCAN, without spin and with no atom moved, and repeated that until they were self-consistent."], "values": {"mean_U_by_linear_response_in_r²SCAN_in_eV": 5.71, "mean_V_to_the_ligands_by_linear_response_in_r²SCAN_in_eV": 0.45, "band_gap_by_r²SCAN+U+V_in_eV": 0.09, "band_gap_by_r²SCAN+U_with_its_own_U_and_no_V_in_eV": 0, "largest_moment_of_an_atom_by_r²SCAN+U+V_in_μB": 0}, "structure": {"cell": {"a": 6.009}, "sites": [["Pt", "4a", 0, 0, 0], ["As", "8c", 0.384, 0.384, 0.384]], "relaxed_in": "r²SCAN", "starting_structure": "a measured one from the Crystallography Open Database"}, "notes_on_the_results": {"notes": ["U: Pt 5.71 eV. V: Pt–As 0.45 eV at 2.51 Å.", "Raising the d levels of one Pt atom drives electrons out of its shell at 0.244 per eV with the potential held, and at 0.106 once the other electrons have responded. U is roughly the difference of those two rates' reciprocals.", "Occupations of the natural d orbitals, out of 1: Pt, 8.70 electrons, 0.96 × 3, 0.74 × 2 of each spin.", "Band gap: U and V give 0.09 eV, the same U alone gives none, and plain r²SCAN gives 0.32 eV. A U lowers any orbital that bonding has more than half filled, even a formally empty one, and so can narrow a gap.", "Within 0.3 eV of the k-mesh's band edges, the valence band is 88% As p and 3% Pt d, and the conduction band 48% Pt d, 25% As p and 27% other orbitals. Here d is counted on the 2+ ions' orbitals, and the other orbitals are all the rest, such as s bands and the other cations' empty shells."]}, "run_times": {"this_calculation": ["r²SCAN+U+V self-consistent Hubbard parameters by DFPT with ground states and bands (12 atoms, 4×4×4 k-mesh, 4-point q-mesh): 4.8 min on 16 vCPUs (AMD EPYC)."]}}